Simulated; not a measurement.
{"formula": "Cu2MnIn", "space_group": "Fm-3m", "property": "magnetic ground state among collinear orders", "method": {"name": "r²SCAN", "program": "dft", "known_error": "On metals of V to Ni other than oxides and halides in our tests, it told rightly whether a magnet has a net moment or is an antiferromagnet in 82 of 96, made strong magnets' net moments 14% too large on average, and gave moments to 13 of 22 that have no magnetic order. Its competing phases and elements may have used any of our builds. Put on one zero, their energies agreed within 0.13 meV per atom in nine of ten, but about one magnetic run in fifty ended in another state."}, "notes": ["The moments are spins alone, and a site's is that within a sphere whose radius is about 0.4 of its atom's shortest bond.", "Moments that are too large can reverse the polarisation's sign, as they do in iron.", "In our tests r²SCAN made most magnetic metals' net moments too large, a few by over half. A weak moment can be several times too large, and even a large one may not be real."], "caution": "Some of these results are doubtful; see the notes after them.", "structure": {"cell": {"a": 6.171}, "sites": [["Cu", "8c", 0.25, 0.25, 0.25], ["Mn", "4a", 0, 0, 0], ["In", "4b", 0.5, 0.5, 0.5]], "relaxed_in": "r²SCAN", "starting_structure": "a measured one from the Crystallography Open Database"}, "values": {"magnetic_order": "ferromagnetic", "kind_of_order_is_decided_in_this_method": true, "net_moment_μB_per_formula_unit": 4.02, "magnetisation_T": 0.8, "site_moments_μB": {"Mn": 3.98, "In": -0.04}, "spin_polarisation_at_fermi_level_percent": -23, "list_of_orders": [{"order": "parallel spins", "energy_meV_per_magnetic_atom": 0}, {"order": "spins opposed in 1/3 of the Mn–Mn pairs at 4.36 Å and 1/3 at 6.17 Å", "energy_meV_per_magnetic_atom": 66}, {"order": "spins opposed in 2/3 of the Mn–Mn pairs at 4.36 Å and none at 6.17 Å", "energy_meV_per_magnetic_atom": 73}, {"order": "spins opposed in 2/3 of the Mn–Mn pairs at 4.36 Å and 1/3 at 6.17 Å", "energy_meV_per_magnetic_atom": 142}]}, "measured": ["Measured: saturation magnetisation 0.77 T (low temperature, T to 0 K).", "Measured: saturation moment per atom 1 μB.", "Measured: saturation moment per atom 1.01 μB (L2_1 (Heusler), per Mn atom, from saturation magnetisation at 0 K, magnetic measurements).", "Measured: saturation moment per atom 1 μB (moment per Mn)."], "ground_state": {"method": "r²SCAN", "program": "dft", "energy_above_hull_meV_per_atom": 25}, "notes_on_the_results": {"notes": ["By their coarse meshes of k-points, the list's energies can be several meV off.", "The polarisation is averaged over about 0.1 eV, and is negative since it favours the minority spin.", "This is the lowest state found from five collinear starts. The list's distances and energies, per Mn, are from rougher runs with fewer k-points, on the structure relaxed from parallel spins. With the two compared states relaxed and with the full k-points, the best other state (spins opposed in 2/3 of the pairs at 4.36 Å and none at 6.17 Å) lies 54 meV per Mn higher. The list leaves out further states, from +157 up.", "The best other state, which lay at +73 meV per Mn in the rougher runs, has relaxed into a structure that differs from the ground state's by a strain of up to 3.0%. A start with parallel spins that is relaxed from there reaches no clearly lower form."]}}